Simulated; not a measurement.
{"formula": "TlGaOS", "space_group": "Pca2_1", "property": "relaxed structure and formation energy", "method": {"name": "r²SCAN+rVV10", "program": "our DFT code", "known_error": "On layered crystals in our tests, it missed measured formation enthalpies by 0.08 eV per atom and volumes by 1.9% on average. Its competing phases and elements may have used any of our builds. Put on one zero, their energies agreed within 0.13 meV per atom in nine of ten, but about one magnetic run in fifty ended in another state."}, "notes": ["A learned potential took the relaxation's first steps, and DFT finished it. No distortion of lower symmetry was looked for, except any that an order of spins or orbitals brings, so the crystal may be unstable against one.", "The values with spin–orbit coupling rest on a further run, with no atom moved. All the others leave it out. In our tests on six compounds, our DFT code and VASP differed by 0.01 eV per atom on average in the coupling's effect on the formation energy.", "The hull is built from a list of measured and predicted phases of these elements, in the same method. Most of those were relaxed by a learned potential and then loosely by DFT, which in a few left the potential's cell as it was.", "Without spin–orbit coupling, which lowers free atoms of Tl, Pb, Bi and Po, the cohesive energy is too high.", "Our list of phases has no other structure of this formula, so none was compared.", "The gap in r²SCAN+rVV10 is typically 20 to 30% too narrow, by our tests.", "With spin–orbit coupling a gap in r²SCAN+rVV10 is usually too narrow, so it needn't be nearer the real one than the gap without."], "structure": {"cell": {"a": 5.615, "b": 11.299, "c": 5.228}, "sites": [["Tl", "4a", 0.006, 0.1211, 0], ["Ga", "4a", 0.0827, 0.4234, 0.4332], ["O", "4a", 0.1307, 0.4715, 0.0925], ["S", "4a", 0.0005, 0.2374, 0.4951]], "relaxed_in": "r²SCAN+rVV10", "before_relaxation": {"source": "a calculated one from the Open Quantum Materials Database", "space_group": "P2_1", "cell": {"a": 5.7, "b": 5.288, "c": 11.386, "beta": 92.49}, "sites": [["Tl", "2a", 0.0005, 0, 0.3778], ["Tl", "2a", 0.4872, 0.0009, 0.6238], ["Ga", "2a", 0.0772, 0.0719, 0.9231], ["Ga", "2a", 0.4105, 0.5715, 0.9229], ["O", "2a", 0.1272, 0.4135, 0.9709], ["O", "2a", 0.3679, 0.9126, 0.9709], ["S", "2a", 0.0087, 0.5064, 0.2641], ["S", "2a", 0.4872, 0.5072, 0.7379]]}}, "values": {"formation_energy_eV_per_atom": -1.217, "energy_above_hull_meV_per_atom": 39, "cohesive_energy_eV_per_atom": 4.04, "band_gap_eV": 1.67, "gap_is_direct": false, "least_direct_gap_eV": 1.82, "density_g_per_cm3": 6.45, "volume_Å3_per_atom": 20.73, "magnetic_order": "none", "formation_energy_with_spin_orbit_eV_per_atom": -1.186, "band_gap_with_spin_orbit_eV": 1.51, "least_direct_gap_with_spin_orbit_eV": 1.65, "dimensions_of_bonding": 2, "is_polar": true, "nearest_neighbours_Å": {"Ga–O": 1.88, "Ga–S": 2.18, "Tl–S": 2.9}, "neighbours": {"Tl": "4 S at 2.90 to 3.13 Å [TlS₄, all to one side, with angles of 78 to 130°]", "Ga": "3 O (2 at 1.88 and 1 at 1.89 Å) and 1 S at 2.18 Å [GaO₃S tetrahedron, angles 100 to 117°]", "O": "3 Ga (2 at 1.88 and 1 at 1.89 Å)", "S": "1 Ga at 2.18 Å and 4 Tl at 2.90 to 3.13 Å"}, "shortest_distances_of_other_pairs_Å": {"Ga–Ga": 3.22, "Tl–Tl": 3.78}, "lowest_mixture_of_other_formulas": [{"formula": "Ga2O3", "space_group": "C2/m", "share_of_atoms": 0.417, "formation_energy_eV_per_atom": -2.147, "structure_is_from": "the Materials Project"}, {"formula": "TlGaS2", "space_group": "C2/c", "share_of_atoms": 0.333, "formation_energy_eV_per_atom": -0.77, "structure_is_from": "the Materials Project"}, {"formula": "Tl2S", "space_group": "P3", "share_of_atoms": 0.25, "formation_energy_eV_per_atom": -0.418, "structure_is_from": "the Materials Project"}], "energy_above_that_mixture_meV_per_atom": 39}, "notes_on_the_results": {"notes": ["The crystal's relaxation began in space group P2_1 with 16 atoms in the primitive cell, and ended within 0.03 Å of the higher symmetry of space group Pca2_1.", "Through its 4 S, Tl shares edges with 4 Tl, and corners with 4 Tl (Tl–S–Tl 127 to 130°) and 4 Ga. Through its 3 O and 1 S, Ga shares corners with 4 Tl and 6 Ga (Ga–O–Ga 117 to 122°).", "The strongest bonds, judged by their lengths, form layers, and the shortest contact between those is Tl–Tl at 3.78 Å.", "The formation energy is relative to hcp Tl, α-Ga, O₂ molecules and orthorhombic S₈.", "No moments survive from a start with parallel spins.", "The band gap is indirect, from a point near k = (0, 0.5, 0.33) to a point near k = (0.26, 0.48, 0). The least direct gap lies at a point near k = (0.29, 0.46, 0). Here k is in the reciprocal axes of the conventional cell."]}, "run_times": {"relaxation_and_ground_state": ["The learned potential PET-MAD, first guess at the structure, which DFT may not use (16 atoms): 17 s on 4 vCPUs (Intel Xeon).", "Our DFT code, r²SCAN+rVV10 single point, 2 runs (16 atoms): 21 s (18 k-points) and 41 s (24 k-points, spin-polarised) on 4 vCPUs (Intel Xeon).", "Our DFT code, r²SCAN+rVV10 relaxation, 3 runs (16 atoms): from 17 s (24 k-points, 5 steps) to 43 s (120 k-points, 2 steps) on 16 vCPUs (Intel Xeon), summing to 80 s.", "Our DFT code, r²SCAN+rVV10 single point with band energies, 3 runs (16 atoms, 24 k-points): from 9 s (bands at 20 k-points) to 30 s (bands at 90 k-points) on 16 vCPUs (Intel Xeon), summing to 62 s.", "Our DFT code, r²SCAN+rVV10+SOC single point with band energies, 2 runs (16 atoms, 18 k-points): 30 s (with a search for the band edges over many further k-points) and 32 s (bands at 15 k-points) on 16 vCPUs (Intel Xeon).", "Together these used 60 vCPU-minutes."]}}